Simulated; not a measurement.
{"formula": "CaAg2Ga6", "space_group": "Immm", "property": "optical response and colour of a metal", "method": {"name": "r²SCAN", "program": "dft", "known_error": "In our tests on 21 metals, its reflectance near 633 nm missed the measured one by 4 percentage points in the median, but by 19 to 28 in copper, TiN and AuAl₂, and in an earlier test by 38 in VN."}, "notes": ["The spectrum is that of independent particles, without local fields or spin–orbit coupling. The free electrons' damping isn't calculated, but taken as 0.1 eV. The transitions between bands are smeared by 0.1 eV, and their lifetimes, which would smooth peaks and dips, are left out.", "A reflectance is a flat surface's at normal incidence, and the colour is that of its mirror reflection in daylight. They and ε are means over polarisations. The film is free-standing and has that mean ε, and the sunlight is AM1.5G. The sphere is far smaller than the wavelength, and a value for a range is a mean over photon energy. The dip is the lowest clear local minimum from 390 to 750 nm, and its place is only rough.", "r²SCAN puts the filled d bands of Ag too high, so any transitions from them begin too low, in a true metal by some tenths of an eV.", "The lowest plasmon is taken as the first energy at which ε₁ rises through zero with an ε₂ under 2, or under 5 if that zero is sharp. The strongest peak of energy loss can lie far higher. Over 8 eV ε₁ often grazes zero, so the plasmon can be many eV wide, and another zero could have counted. Its energy hasn't been tested against measurement."], "values": {"unscreened_plasma_energy_of_free_electrons_eV": 4.85, "least_unscreened_plasma_energy_over_polarisations_eV": 4.49, "polarisation_of_plasmon_and_onset": "along a", "lowest_plasmon_eV": 13.03, "interband_onset_eV": null, "reflectance_percent": {"450 nm": 60, "550 nm": 62, "633 nm": 62, "650 nm": 62}, "permittivity_at_633_nm": {"ε1": -4.4, "ε2": 31}, "dip_in_reflectance": {"wavelength_nm": 470, "reflectance_percent": 58}, "interband_ε2": {"0.5 eV": 50, "0.75 eV": 38, "1 eV": 30, "1.25 eV": 23, "1.5 eV": 29, "2 eV": 30, "3 eV": 20, "5 eV": 4.5}, "plasmonic_quality_−ε1/ε2_at_633_nm": 0.14, "colour_CIELAB": {"L*": 83, "a*": -1, "b*": 1, "C*": 1}, "sunlight_absorbed_by_an_opaque_piece_percent": 37, "daylight_through_a_10_nm_film_percent": 16, "width_of_hyperbolic_range_eV": 0.0, "absorption_of_a_small_sphere_in_water_um2_per_um3": {"400 to 700 nm": 10, "700 to 1350 nm": 5.0}, "mean_interband_ε2_from_800_to_2500_nm": 32}, "structure": {"cell": {"a": 4.166, "b": 7.24, "c": 11.873}, "sites": [["Ca", "2a", 0, 0, 0], ["Ag", "4j", 0.5, 0, 0.384], ["Ga", "4h", 0, 0.1748, 0.5], ["Ga", "8l", 0, 0.3123, 0.3063]], "relaxed_in": "r²SCAN", "starting_structure": "a calculated one from the Alexandria database"}, "ground_state": {"method": "r²SCAN", "program": "dft", "energy_above_hull_meV_per_atom": 101, "magnetic_order": "none"}, "notes_on_the_results": {"notes": ["The free electrons' plasma energy is 4.85 eV (5.1 along a, 4.5 along b and 4.9 along c). The plasmon is given for light polarised along a, where the crystal conducts best. That polarisation's ε₁ first rises through zero at 1.41 eV, but with an ε₂ of 10 that is too damped to count as a plasmon. The lowest zero that is sharp, or has little loss, is the plasmon at 13.03 eV.", "Up to 8 eV, the mean ε₂ of the transitions between bands has a local peak of 35 at 1.8 eV. For light polarised along a, the ε₂ of the transitions between bands is already over 1 at 0.3 eV, the lowest energy that is looked at, so no onset is given. A clear window, in which it stays under 1 just above the plasmon, is looked for only where the plasmon lies under 5 eV.", "At 633 nm, by axis, ε is 3.5 + 19i along a, −5.3 + 41i along b and −11 + 32i along c. Depending on the polarisation, it reflects 51% along a, 67% along b and 68% along c, a contrast of 17 points.", "Between 0.5 and 5 eV, a small sphere of it in water absorbs with its most prominent peak at 1.37 eV, where its cross-section for each volume is 6.8 μm² per μm³ and ε is −1.9 + 11i for the polarisation that absorbs most. By 5 eV that cross-section has risen further, to 106. The sphere's plasmon needs ε₁ near −3.5 and a small ε₂.", "From 1.49 eV to 2.99 eV, ε₁ is negative for one polarisation and positive for another, and that is the widest of several such stretches. But to count as hyperbolic it has to be larger in size than ε₂ in both, and no such range is 0.05 eV wide. Within that stretch it comes nearest at 2.72 eV, where ε is 7.8 + 16i along a, −9.3 + 22i along b and −12 + 19i along c."]}, "run_times": {"this_property": ["r²SCAN single point with independent-particle optics (9 atoms, 432 k-points, 122 bands, k·p interpolation between the k-points): 4.3 min on 4 vCPUs (Intel Xeon)."]}}